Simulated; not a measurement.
{"formula": "C7H14CuN4S2", "space_group": "P2_1", "property": "refractive index and optical absorption", "method": {"name": "r²SCAN+rVV10 by independent particles, moved to HSE06's gap, without excitons, local fields, phonons or spin–orbit coupling", "program": "dft", "known_error": "We have no test on magnets, and in our tests on 54 other crystals with direct gaps over 1.2 eV, it missed the refractive index measured below the gap by 3% on average."}, "notes": ["In a magnet one shift for all transitions is crude, and those within an ion's own shell, which colour many such crystals, are missing. Local fields would lower the index and the absorption most for light polarised perpendicular to its chains.", "The onsets share the error of HSE06's gap. In our tests on 44 magnetic insulators of 3d metals, HSE06 missed the measured gap, mostly an edge of absorption, by 0.7 eV on average, and was usually too wide.", "Coordinates of k are in the reciprocal axes of the conventional cell.", "The remaining notes are on the crystal's structure and ground state.", "Without a U, the gap in r²SCAN+rVV10 of a compound with moments on an open d shell can be several times too narrow.", "r²SCAN+rVV10 can choose the wrong magnetic order, or give one to a crystal that really has none."], "caution": "The crystal's structure or ground state is in some doubt; see the notes after the results.", "structure": {"cell": {"a": 8.028, "b": 6.809, "c": 10.655, "beta": 109.98}, "sites": [["Cu", "2a", 0.1641, -0.0094, 0.4123], ["C", "2a", 0.0764, 0.9567, 0.1134], ["C", "2a", 0.0839, 0.702, 0.805], ["C", "2a", 0.1227, 0.5327, 0.4628], ["C", "2a", 0.1542, 0.3601, 0.8063], ["C", "2a", 0.239, 0.0758, 0.1207], ["C", "2a", 0.3971, 0.0424, 0.2461], ["C", "2a", 0.3991, 0.0081, 0.7126], ["N", "2a", 0.0076, 0.5021, 0.7853], ["N", "2a", 0.0371, 0.4807, 0.5262], ["N", "2a", 0.3231, -0.0187, 0.598], ["N", "2a", 0.3602, 0.1153, 0.364], ["H", "2a", 0.0193, 0.3115, 0.2067], ["H", "2a", 0.0262, 0.4773, 0.9852], ["H", "2a", 0.1008, 0.2116, 0.7882], ["H", "2a", 0.1106, 0.8006, 0.1241], ["H", "2a", 0.1462, 0.7297, 0.7305], ["H", "2a", 0.1841, 0.7145, 0.9049], ["H", "2a", 0.2098, 0.2331, 0.1096], ["H", "2a", 0.2244, 0.3911, 0.7377], ["H", "2a", 0.2461, 0.3713, 0.909], ["H", "2a", 0.2767, 0.0346, 0.0348], ["H", "2a", 0.3368, 0.2635, 0.3545], ["H", "2a", 0.4291, 0.8861, 0.26], ["H", "2a", 0.4705, 0.0997, 0.4473], ["H", "2a", 0.5126, 0.119, 0.2373], ["S", "2a", 0.2421, 0.6029, 0.3744], ["S", "2a", 0.4925, 0.5388, 0.1301]], "relaxed_in": "r²SCAN+rVV10", "starting_structure": "a measured one from the Crystallography Open Database"}, "values": {"refractive_index_at_long_wavelengths": 1.77, "electronic_permittivity": 3.13, "refractive_index_at_589_nm": 1.81, "refractive_index_at_589_nm_by_polarisation": {"along b": 1.67, "nearly perpendicular to the bc plane": 1.8, "at 8° from c": 1.96}, "birefringence_at_long_wavelengths": 0.253, "birefringence_at_589_nm": 0.294, "abbe_number": 20, "onset_of_direct_absorption_at_1_per_μm_eV": 3.14, "onset_above_band_gap_eV": 0.01, "onset_of_direct_absorption_at_10_per_μm_eV": 3.21, "direct_absorption_at_589_nm_per_μm": 0, "efficiency_of_an_ideal_solar_cell_0.5_μm_thick_by_direct_absorption_percent": 2.8}, "ground_state": {"method": "r²SCAN+rVV10", "program": "dft", "energy_above_hull_meV_per_atom": 182, "magnetic_order": "ferromagnetic", "kind_of_order_is_decided_in_this_method": false}, "notes_on_the_results": {"notes": ["Every transition is moved up by 1.51 eV, which makes the least direct gap 3.14 eV, as in HSE06. That is also its band gap, to within 0.02 eV.", "The transition across r²SCAN+rVV10's least direct gap, at the zone-boundary point k = (0.5, 0, 0), is weak: its Kane energy 2|p|²/m is 0.07 eV, as a mean over polarisations. That is summed over the 2 transitions within about 0.03 eV of the lowest. No transition at that point up to 3.0 eV higher has a mean Kane energy of 1 eV. But absorption is strong just above that gap, so the transition across the least direct gap doesn't describe the edge.", "The polarisations' onsets lie close together: their spread, from where one reaches 1 per μm to where all do, is 0.02 eV.", "Up to 10 eV, the mean ε₂, smoothed, has 5 peaks, of which the lowest in energy and the most prominent are 0.88 at 3.3 eV, 1.3 at 5.3 eV, 0.78 at 5.9 eV and 5.9 at 7.2 eV.", "Sunlight (AM1.5G) offers 1.3 mA/cm² above the band gap of 3.13 eV, of which a film 500 nm thick on a mirror, with no reflection at its front, absorbs 1.1. With only the radiative loss of a perfect absorber with that gap, a film's efficiency would be 2.8%.", "The remaining notes are on the crystal's structure and ground state.", "Its volume ends 6% smaller than in the measured structure from which it began. The calculation leaves out thermal and zero-point expansion.", "The magnetic order is undecided, since the lowest states are too close to rank with confidence.", "The gap depends on the order: in r²SCAN+rVV10 and on the same k-points, another state, with opposed spins and no net moment, has a gap that is 0.05 eV wider."]}, "run_times": {"this_property": ["HSE06 single point with band energies (56 atoms, 12 k-points, bands at 7 k-points, spin-polarised): 2.3 min on 16 vCPUs (AMD EPYC).", "r²SCAN+rVV10 single point with independent-particle optics, 2 runs (56 atoms, 72 k-points, spin-polarised): 2.4 min (1 k-point for the optics, 73 empty bands) and 30 min (134 empty bands) on 16 vCPUs (AMD EPYC).", "Together these used 9.2 vCPU-hours."]}}